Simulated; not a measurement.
{"property": "hyperfine couplings of a paramagnetic defect, as ESR and ENDOR would see them", "host": "4H-SiC", "formula": "SiC", "defect": "N on a site of C next to a vacancy of Si", "symbol": "N_C–v_Si", "charge": -1, "spin_S": "1", "lies_on": "the hexagonal site of C and the quasi-cubic site of Si", "method": "Every coupling is calculated by DFT, and not measured, in the plane-wave PAW program VASP 6.6.1 (a patched build), with the tensors as in Szász, Hornos, Marsman and Gali (Phys. Rev. B 88, 075202). Each is under its method's name: the screened hybrid HSE06; DD-PBE0, an unscreened hybrid with a share of 1/ε∞ = 0.151 of exact exchange (with ε∞ from r²SCAN in our DFT code); the meta-GGA r²SCAN; or the GGA PBEsol. With less exact exchange a trapped carrier tends to spread further. The cell has 160 sites, on r²SCAN's lattice from our DFT code, with the Γ point alone, a cutoff of 400 eV and the PAW files C, N and Si_GW. The starting structure and the spin came from an earlier search over sites, shapes and spins, in r²SCAN and HSE06 in our DFT code. HSE06 relaxed it at that spin, aiming at forces under 0.05 eV/Å. Each method was then made self-consistent at that one structure and spin, from HSE06's orbitals. To show the one k-point's error, which is probably smaller in the hybrids, PBEsol was also run on a 2×2×2 Monkhorst–Pack mesh. The contact term includes VASP's perturbative term for the core's polarisation at C and N, which VASP finds with a GGA's potential in every method. It leaves out the frozen core's polarisation at Si. The calculation is scalar-relativistic, with no spin–orbit coupling, and so has no g shift and no orbital term. It has no vibrations either. Nuclear spins, moments and abundances are from EasySpin's table, after Stone (IAEA INDC(NDS)-0658 and 0650).", "lab_check": "For nuclei other than transition-metal guests' own, the method passed its check against 73 measured couplings of 45 centres: HSE06's median error in a coupling's size was 7%, with 65 within 30%. DD-PBE0's was 7%, r²SCAN's 10% and PBEsol's 19%. HSE06's median error in 16 measured quadrupole couplings' sizes was 8%, and 58 of 71 centres had the point group of their source's model. Signs weren't checked, and many of the measured values were read from abstracts or from others' tables. Another 8 measured centres have no finished calculation. The measured values were those of the axial pair on two hexagonal sites, and not of this one.", "known_error": "In tests in HSE06 on a few centres, the largest coupling of the atom with the most spin changed by up to 7% in a cell twice as large (5 centres, in SiC, AlN, Si₃N₄ and HfO₂), by up to 3% with a higher cutoff and finer grids (9 centres), and by under 1% when relaxed further (10). In the first two of those tests, weaker couplings changed by up to 11% and 6%. All of those were at the Γ point. For five more centres in smaller cells of InGaZnO₄, In₂O₃ and ZnO, three of them at a mean-value point, the higher cutoff and finer grids changed none by over 4%. In narrower gaps the spin reaches further, and the errors are larger: for Se⁺ in Si, in PBEsol, 512 sites on a mesh changed the nearest Si's coupling by about 20%, and a weaker one by over a factor of two. Each PAW file was tested on a few small radicals or free ions, against all-electron X2C in PySCF in the same functional, with the coupling's operator by our own code. Each isotope below has VASP's error in a for the worst test with s-like spin, and for the worst with pure p or d spin, whose a comes from polarisation alone, where there was such a test. Those errors are percentages of the all-electron HSE06 value, and a positive one lies on the side away from zero. With p or d spin, much of r²SCAN's and PBEsol's difference from HSE06 in a is this error in the core's treatment, so b and the atoms' spins compare the functionals more fairly. The field gradients weren't tested in that way. Quadrupole couplings of B, Zn, Ga, Ge and In may be somewhat off. Searching 61 defects again, with three times the random moves, found a lower state at 7 of their 183 stable charges (4%).", "definitions": "Couplings are for H = S·A·I, with the state's whole spin S, and include the sign of the isotope's magnetic moment. The isotropic part a is the contact term. The axial part b is half of the dipolar principal value of largest size, so an axial tensor has a + 2b along its axis and a − b across it. At g = 2, 28.0 MHz splits a line by 1 mT. Vzz is the electric field gradient's principal value of largest size, and η is |Vxx − Vyy|/|Vzz|. In the methods other than HSE06, b and Vzz are from the principal values whose axes lie nearest to HSE06's. An atom's spin is the net spin, in electrons, of all the space that is nearer to it than to any other atom, so a vacancy's is shared among its neighbours. The parts by angular momentum are those within its PAW sphere, which misses much of a diffuse orbital and can take in some of a neighbour's. Places are in Å from the defect's middle. They and the axes are in the Cartesian frame of the primitive cell below. A small v is a vacancy.", "notes": ["Another state, with Sz = 0, was relaxed too, and in HSE06 lies 0.19 eV above this one. That one has opposed spins, and so is a mixture of spin states, whose own energies usually lie further apart."], "structure_in_HSE06": {"in_words": "One N lies 0.30 Å from a 4-fold site of C, with 3 Si at 1.76 to 1.77 Å. A 4-fold site of Si is empty, 2.18 Å from the N.", "atoms_as_element_x_y_z_spin": ["N 0.89 0.51 -0.36 0.00", "Si 0.68 2.12 0.33 0.00", "Si 2.18 -0.48 0.33 0.00", "Si 0.68 0.39 -2.11 0.00", "C -0.91 -0.52 2.39 0.48", "C -2.57 0.44 -0.30 0.55", "C -0.90 -2.46 -0.31 0.55"]}, "spin_on_all_atoms_by_element": {"HSE06": {"C": 1.9, "N": 0.0, "Si": 0.1}, "DD-PBE0": {"C": 1.88, "N": 0.0, "Si": 0.12}, "r²SCAN": {"C": 1.91, "N": 0.0, "Si": 0.09}, "PBEsol": {"C": 1.82, "N": 0.0, "Si": 0.17}, "PBEsol on the mesh": {"C": 1.82, "N": 0.01, "Si": 0.17}}, "isotopes": {"¹⁴N": {"I": "1", "γ/2π_MHz/T": 3.078, "Q_barn": 0.02044, "natural_abundance_percent": 99.632, "tests_on_radicals": {"with s-like spin": {"all_electron_a_in_HSE06_MHz": 127, "VASP's_error_percent": {"HSE06": 2, "r²SCAN": 13, "PBEsol": 5}}, "with pure p spin": {"all_electron_a_in_HSE06_MHz": 26.2, "VASP's_error_percent": {"HSE06": 6, "r²SCAN": 67, "PBEsol": 22}}, "VASP's_error_in_b_in_HSE06_percent": 3}}, "¹³C": {"I": "1/2", "γ/2π_MHz/T": 10.708, "natural_abundance_percent": 1.07, "tests_on_radicals": {"with s-like spin": {"all_electron_a_in_HSE06_MHz": 288, "VASP's_error_percent": {"HSE06": 1, "r²SCAN": 9, "PBEsol": 5}}, "with pure p spin": {"all_electron_a_in_HSE06_MHz": 83.2, "VASP's_error_percent": {"HSE06": 5, "r²SCAN": 40, "PBEsol": 19}}, "VASP's_error_in_b_in_HSE06_percent": 3}}, "²⁹Si": {"I": "1/2", "γ/2π_MHz/T": -8.465, "natural_abundance_percent": 4.6832, "tests_on_radicals": {"with s-like spin": {"all_electron_a_in_HSE06_MHz": -416, "VASP's_error_percent": {"HSE06": 1, "r²SCAN": -5, "PBEsol": 2}}, "with pure p spin": {"all_electron_a_in_HSE06_MHz": -145, "VASP's_error_percent": {"HSE06": 3, "r²SCAN": -15, "PBEsol": 8}}, "VASP's_error_in_b_in_HSE06_percent": -1}}}, "about_the_shells": "No symmetry was imposed on the runs. The approximate point group has those of the crystal's operations that keep the nearby atoms within 0.07 Å (0.2 Å in a flexible network, if its bonds match), and the main spins and their couplings within 15%, in HSE06 or on a mesh if one was run. Spins and tensors are averaged over it, since the supercell and its k-point often have less symmetry than the defect. Where they split like nuclei by more than that, the group found is too low. A shell is the nuclei of one element that lie about as far from the defect's middle and whose principal values match within about 5% of the largest, by symmetry or by chance. Its values are their mean, and its place, neighbours and axis are those of one of them. Only the defect's own atoms, those with the most spin and the most strongly coupled are given, and none that lies nearly as close to the defect's image in the next cell. The values are for one frozen structure, whose spin can be gathered on fewer atoms than ESR finds. A real centre that hops or tunnels between like distortions shows their average, and one on another of the host's sites may differ.", "approximate_point_group": "Cs", "shells": [{"nucleus": "¹⁴N", "count": 1, "role": "the defect's own", "place_Å": "0.89 0.51 -0.36", "from_the_nearest_atom_with_the_most_spin_Å": 3.46, "neighbours": "3 Si at 1.76 to 1.77 Å", "spin_on_each_atom": {"HSE06": 0.002, "DD-PBE0": 0.002, "r²SCAN": 0.002, "PBEsol": 0.004, "PBEsol on the mesh": 0.005}, "spin_in_its_sphere_in_HSE06": {"s": -0.001, "p": -0.001}, "isotropic_a_MHz": {"HSE06": -0.95, "DD-PBE0": -0.78, "r²SCAN": -0.8, "PBEsol": -0.51, "PBEsol on the mesh": -0.43}, "core's_part_of_a_in_HSE06_MHz": 0.0, "axial_b_MHz": {"HSE06": -0.02, "DD-PBE0": -0.02, "r²SCAN": -0.02, "PBEsol": -0.02, "PBEsol on the mesh": -0.03}, "principal_values_in_HSE06_MHz": [-0.99, -0.93, -0.92], "quadrupole_coupling_eQVzz/h_MHz": {"HSE06": -2.66, "DD-PBE0": -2.63, "r²SCAN": -2.61, "PBEsol": -2.47, "PBEsol on the mesh": -2.51}, "η_in_HSE06": 0.1}, {"nucleus": "¹³C", "count": 1, "place_Å": "-0.91 -0.52 2.39", "from_the_nearest_atom_with_the_most_spin_Å": 3.31, "neighbours": "3 Si at 1.82 to 1.83 Å", "spin_on_each_atom": {"HSE06": 0.48, "DD-PBE0": 0.47, "r²SCAN": 0.475, "PBEsol": 0.439, "PBEsol on the mesh": 0.436}, "spin_in_its_sphere_in_HSE06": {"s": 0.027, "p": 0.24}, "isotropic_a_MHz": {"HSE06": 67.1, "DD-PBE0": 62.3, "r²SCAN": 79.9, "PBEsol": 54.4, "PBEsol on the mesh": 55.3}, "core's_part_of_a_in_HSE06_MHz": -23.4, "axial_b_MHz": {"HSE06": 20.8, "DD-PBE0": 20.5, "r²SCAN": 21.3, "PBEsol": 18.6, "PBEsol on the mesh": 18.4}, "principal_values_in_HSE06_MHz": [109, 46.5, 46.0], "axis_of_b_in_HSE06": "0.04 0.02 1.00"}, {"nucleus": "¹³C", "count": 2, "role": "the one with the most spin in HSE06", "place_Å": "-2.57 0.44 -0.30", "neighbours": "3 Si at 1.82 to 1.84 Å", "spin_on_each_atom": {"HSE06": 0.554, "DD-PBE0": 0.536, "r²SCAN": 0.551, "PBEsol": 0.495, "PBEsol on the mesh": 0.501}, "spin_in_its_sphere_in_HSE06": {"s": 0.026, "p": 0.277}, "isotropic_a_MHz": {"HSE06": 60.1, "DD-PBE0": 54.7, "r²SCAN": 76.7, "PBEsol": 46.4, "PBEsol on the mesh": 48.5}, "core's_part_of_a_in_HSE06_MHz": -27.6, "axial_b_MHz": {"HSE06": 24.1, "DD-PBE0": 23.4, "r²SCAN": 24.8, "PBEsol": 21.1, "PBEsol on the mesh": 21.3}, "principal_values_in_HSE06_MHz": [108, 36.4, 35.7], "axis_of_b_in_HSE06": "0.79 -0.51 0.34"}, {"nucleus": "²⁹Si", "count": 2, "place_Å": "0.64 -3.16 0.37", "from_the_nearest_atom_with_the_most_spin_Å": 1.82, "neighbours": "4 C at 1.82 to 1.90 Å", "spin_on_each_atom": {"HSE06": 0.005, "DD-PBE0": 0.007, "r²SCAN": 0.003, "PBEsol": 0.011, "PBEsol on the mesh": 0.013}, "spin_in_its_sphere_in_HSE06": {"s": -0.003, "p": -0.006, "d": 0.009}, "isotropic_a_MHz": {"HSE06": 14.6, "DD-PBE0": 13.2, "r²SCAN": 13.9, "PBEsol": 10.8, "PBEsol on the mesh": 8.08}, "axial_b_MHz": {"HSE06": -0.3, "DD-PBE0": -0.33, "r²SCAN": -0.3, "PBEsol": -0.34, "PBEsol on the mesh": -0.26}, "principal_values_in_HSE06_MHz": [15.2, 14.7, 14.0]}, {"nucleus": "²⁹Si", "count": 2, "place_Å": "-3.96 -0.52 0.37", "from_the_nearest_atom_with_the_most_spin_Å": 1.82, "neighbours": "4 C at 1.82 to 1.90 Å", "spin_on_each_atom": {"HSE06": 0.001, "DD-PBE0": 0.003, "r²SCAN": 0.0, "PBEsol": 0.007, "PBEsol on the mesh": 0.007}, "spin_in_its_sphere_in_HSE06": {"s": -0.003, "p": -0.007, "d": 0.007}, "isotropic_a_MHz": {"HSE06": 13.8, "DD-PBE0": 12.5, "r²SCAN": 13.4, "PBEsol": 10.4, "PBEsol on the mesh": 10.5}, "axial_b_MHz": {"HSE06": 0.13, "DD-PBE0": 0.09, "r²SCAN": 0.1, "PBEsol": 0.05, "PBEsol on the mesh": 0.06}, "principal_values_in_HSE06_MHz": [14.1, 13.8, 13.6], "axis_of_b_in_HSE06": "0.99 0.12 -0.07"}, {"nucleus": "²⁹Si", "count": 2, "place_Å": "-2.42 0.37 -2.13", "from_the_nearest_atom_with_the_most_spin_Å": 1.84, "neighbours": "4 C at 1.84 to 1.90 Å", "spin_on_each_atom": {"HSE06": 0.015, "DD-PBE0": 0.016, "r²SCAN": 0.013, "PBEsol": 0.019, "PBEsol on the mesh": 0.019}, "spin_in_its_sphere_in_HSE06": {"s": -0.002, "p": -0.004, "d": 0.011}, "isotropic_a_MHz": {"HSE06": 11.3, "DD-PBE0": 10.1, "r²SCAN": 10.8, "PBEsol": 8.01, "PBEsol on the mesh": 8.0}, "axial_b_MHz": {"HSE06": -0.69, "DD-PBE0": -0.69, "r²SCAN": -0.72, "PBEsol": -0.66, "PBEsol on the mesh": -0.63}, "principal_values_in_HSE06_MHz": [12.3, 11.7, 9.97], "axis_of_b_in_HSE06": "-0.57 0.35 0.75"}, {"nucleus": "²⁹Si", "count": 1, "place_Å": "-2.43 -1.40 2.87", "from_the_nearest_atom_with_the_most_spin_Å": 3.67, "neighbours": "4 C at 1.82 to 1.92 Å", "spin_on_each_atom": {"HSE06": 0.002, "DD-PBE0": 0.004, "r²SCAN": 0.001, "PBEsol": 0.008, "PBEsol on the mesh": 0.007}, "spin_in_its_sphere_in_HSE06": {"s": -0.003, "p": -0.005, "d": 0.006}, "isotropic_a_MHz": {"HSE06": 11.5, "DD-PBE0": 10.5, "r²SCAN": 11.1, "PBEsol": 8.67, "PBEsol on the mesh": 8.84}, "axial_b_MHz": {"HSE06": 0.12, "DD-PBE0": 0.09, "r²SCAN": 0.09, "PBEsol": 0.04, "PBEsol on the mesh": 0.02}, "principal_values_in_HSE06_MHz": [11.7, 11.4, 11.4], "axis_of_b_in_HSE06": "-0.58 -0.33 0.75"}, {"nucleus": "¹³C", "count": 2, "place_Å": "-3.96 3.05 -0.25", "from_the_nearest_atom_with_the_most_spin_Å": 2.95, "neighbours": "4 Si at 1.87 to 1.90 Å", "spin_on_each_atom": {"HSE06": 0.044, "DD-PBE0": 0.046, "r²SCAN": 0.046, "PBEsol": 0.051, "PBEsol on the mesh": 0.042}, "spin_in_its_sphere_in_HSE06": {"s": 0.003, "p": 0.027}, "isotropic_a_MHz": {"PBEsol": 5.54, "PBEsol on the mesh": 8.94}, "core's_part_of_a_in_HSE06_MHz": -2.77, "axial_b_MHz": {"HSE06": 2.67, "DD-PBE0": 2.74, "r²SCAN": 2.81, "PBEsol": 2.9, "PBEsol on the mesh": 2.2}, "principal_values_in_HSE06_MHz": [11.6, 3.6, 3.58], "axis_of_b_in_HSE06": "-0.61 0.79 -0.05"}], "zero_field_splitting": {"about": "It's for H = D(Sz² − S(S+1)/3) + E(Sx² − Sy²), and has only the electrons' magnetic dipole interaction, in one spin-polarised determinant. That leaves out spin–orbit coupling, which matters beside heavier atoms, or where two spins share one atom or a diatomic. It isn't corrected for spin contamination, which can change it by tens of per cent. A D or an E under about 150 MHz can be wholly the supercell's, and where E is near D/3, D's sign means little. Unless symmetry makes it zero, a small E beside a large D is rough, and is given only as a bound. It missed its check against 8 measured centres in diamond, SiC and h-BN: HSE06's median error in D's size was 42%, with 6 too large, and PBEsol's was 23%.", "D_MHz": {"HSE06": 1909, "DD-PBE0": 1814, "r²SCAN": 2004, "PBEsol": 1700}, "axis_in_HSE06": "0.80 0.46 -0.37"}, "agreement_between_methods": {"about": "Each is against HSE06. The overlap is 1 − Σ|s − s′|/Σ(|s| + |s′|) over all atoms, and is 1 where their spins are the same. The counts and the mean are over the shells above that have a principal value of 5 MHz or more in HSE06, and the mean is of the changes' sizes, in the principal value whose axis lies nearest to that of HSE06's largest.", "DD-PBE0": {"overlap_of_the_atoms'_spins": 0.98, "shells_with_the_same_sign_of_a": "7 of 7", "same_strongest_shell": true, "mean_change_in_the_largest_principal_value_percent": 7}, "r²SCAN": {"overlap_of_the_atoms'_spins": 0.99, "shells_with_the_same_sign_of_a": "7 of 7", "same_strongest_shell": false, "mean_change_in_the_largest_principal_value_percent": 9}, "PBEsol": {"overlap_of_the_atoms'_spins": 0.92, "shells_with_the_same_sign_of_a": "7 of 7", "same_strongest_shell": true, "mean_change_in_the_largest_principal_value_percent": 20}}, "host_crystal": {"space_group": "P6_3mc", "primitive_cell_Å": ["3.0779 0.0000 0.0000", "-1.5390 2.6655 0.0000", "0.0000 0.0000 10.0772"], "supercell_matrix": [[0, 4, 0], [2, -1, -1], [-5, -2, 0]], "nearest_image_Å": 12.3}, "run_times": ["a rough start in PBEsol or PBEsol+U, an HSE06 relaxation, and the couplings in HSE06 and then in the three other methods, and in PBEsol on a mesh, in VASP (159 atoms): 3,470 s on 16 vCPUs (AMD EPYC).", "a rough start in PBEsol or PBEsol+U and an HSE06 relaxation of the other state, in VASP (159 atoms): 1,323 s on 16 vCPUs (AMD EPYC)."]}